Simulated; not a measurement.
{"formula": "Ta4C3", "space_group": "R3m", "property": "electron–phonon coupling and superconductivity", "method": {"name": "Harmonic phonons and their coupling to the electrons by linear response in r²SCAN, without spin–orbit coupling, and then the isotropic Eliashberg equations, with an assumed μ* of 0.13, the conventional value (arXiv:cond-mat/9604124), which we take at the phonons' root mean square energy", "program": "dft", "known_error": "In our tests on 39 superconductors it gave 0.3 to 5.5 times the measured transition temperature, and typically 1.3 times, on 20 its λ was typically 1.5 times the value inferred from experiment, and a few metals that hardly superconduct, or don't, got transitions of up to 12 K."}, "notes": ["The mesh of phonons stands for a supercell 12 Å wide. The electrons' smearing of 0.4 eV, with which the phonons were calculated, can hide a weak charge-density wave. For the sums over the Fermi surface, the phonons and their coupling were interpolated onto a much denser mesh.", "Spin–orbit coupling is left out, which may matter with Ta.", "A transition temperature of zero means that none was found down to 0.1 K."], "caution": "Some of these results are doubtful; see the notes after them.", "values": {"electron_phonon_coupling_lambda": 0.29, "lambda_by_the_element_that_moves": {"Ta": 0.21, "C": 0.08}, "three_lowest_branches_share_of_lambda_percent": 20, "most_strongly_coupled_share_of_the_zone_that_gives_half_of_lambda_percent": 18, "superconducting_temperature_K": 0.0, "superconducting_temperature_at_other_mu_star_K": {"0.10": 0, "0.16": 0}, "superconducting_temperature_anisotropic_K": 0.0, "sommerfeld_coefficient_with_phonon_enhancement_mJ_per_K2_per_mol_of_formula_units": 3.8, "states_of_both_spins_at_fermi_level_per_eV_per_atom": 0.18, "plasma_energy_eV": 2.0, "root_mean_square_fermi_speed_1e6_m_per_s": 0.33, "coupling_weighted_logarithmic_mean_phonon_energy_meV": 27, "coupling_weighted_root_mean_square_phonon_energy_meV": 45, "lambda_times_mean_square_phonon_energy_meV2": 580, "phonon_energy_below_which_half_of_lambda_lies_meV": 20, "highest_phonon_energy_meV": 88}, "structure": {"cell": {"a": 3.119, "c": 30.643}, "sites": [["Ta", "3a", 0, 0, 0], ["Ta", "3a", 0, 0, 0.1637], ["Ta", "3a", 0, 0, 0.4147], ["Ta", "3a", 0, 0, 0.5847], ["C", "3a", 0, 0, 0.2926], ["C", "3a", 0, 0, 0.786], ["C", "3a", 0, 0, 0.875]], "relaxed_in": "r²SCAN", "starting_structure": "a calculated one from the Materials Project"}, "ground_state": {"method": "r²SCAN", "program": "dft", "energy_above_hull_meV_per_atom": 59, "magnetic_order": "none"}, "notes_on_the_results": {"notes": ["The density of states is averaged over much less than 0.1 eV, and a mean over that range differs from it.", "With an eighth of the points on the mesh for the Fermi surface, λ comes out 1% lower. The full mesh's density of states is within 3% of the converged one. The phonons' own mesh wasn't refined. At q = (0, 0, 1.5) and q = (0.5, 0, 0.5) in the reciprocal axes of the cell that is given, where a distortion would double the primitive cell, the phonons are merely interpolated, so an instability there could be missed.", "The remaining notes are on the crystal's structure and ground state.", "The crystal lies 59 meV per atom above another structure of this formula, one from our own calculations in space group R-3m."]}, "run_times": {"this_property": ["r²SCAN single point, 2 runs (7 atoms): 6 s (121 k-points) and 10 s (1,024 k-points) on 4 vCPUs (Intel Xeon).", "r²SCAN relaxation (7 atoms, 432 k-points, 5 steps): 8 s on 4 vCPUs (Intel Xeon 6975P-C).", "r²SCAN DFPT electron–phonon coupling with its ground state, Boltzmann resistivity and Eliashberg equations (7 atoms, 432 k-points, 16-point q-mesh, 8,192-point fine k- and q-mesh): 34 min on 60 vCPUs (AMD EPYC).", "Together these used 34 vCPU-hours."]}}